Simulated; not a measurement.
{"material": "Al₃Sc(111) on TiSi(110) (FeB structure)", "family": "metal films on silicides and a germanide", "design": {"metal": "Al3Sc(111)", "substrate": "TiSi(110)"}, "interface": "Al₃Sc(111) on TiSi(110) (FeB structure)", "metal_structure": "L1₂", "model": "A clean film on a clean face, at 0 K. It is strained to a common cell with at least six of its atoms to a layer, and never to a smaller one or a multiple of that, even where the two lattices match, so it usually meets the face at many different sites. The work of adhesion is the work to part them, or twice the metal's surface energy if that is less. The contact angle follows from it by the Young–Dupré equation.", "method": "r²SCAN+rVV10 with PAW at 450 eV, in the DFT code. The learned potential PET-MAD searched for the face's reconstruction and the film's placing, and DFT relaxed the lowest that it found, with the ceramic's lower half held and the film's outer layers rigid. There is no dipole correction. Each material's crystal and surface energy, and an insulator's band edges, were calculated once beforehand, and aren't among this design's timed runs.", "check_against_measurements": {"summary": "No measurement of wetting was found for these crystals, so the values are unchecked. On insulating oxides and halides, the same method's changes were 0.73 J/m² off, against 0.84 for predicting none.", "properties": {}}, "warnings": ["The film is perfectly ordered, and none of its elements is let gather at a face. Its contact angle is only formal."], "work_of_adhesion_J_per_m2": 2.28, "work_to_part_J_per_m2": 2.28, "work_to_part_before_sides_relax_J_per_m2": 2.68, "work_to_part_by_PET_MAD_J_per_m2": 2.01, "given_back_as_sides_relax_J_per_m2": {"film": 0.28, "ceramic": 0.12}, "contact_angle_degrees": 59, "metal_surface_energy_J_per_m2": 1.5, "ceramic_surface_energy_mean_of_both_faces_J_per_m2": 2.13, "first_layer_above_highest_ceramic_atom_angstrom": 1.89, "first_layer_to_nearest_ceramic_atom": {"Al–Ti": {"least_angstrom": 2.57, "mean_angstrom": 2.89, "film_atoms": 15, "film_atoms_near_the_least": 7, "near_means_within_angstrom": 0.35}, "Al–Si": {"least_angstrom": 2.52, "mean_angstrom": 2.66, "film_atoms": 15, "film_atoms_near_the_least": 13, "near_means_within_angstrom": 0.35}, "Sc–Ti": {"least_angstrom": 2.69, "mean_angstrom": 3.08, "film_atoms": 5, "film_atoms_near_the_least": 2, "near_means_within_angstrom": 0.35}, "Sc–Si": {"least_angstrom": 2.65, "mean_angstrom": 2.73, "film_atoms": 5, "film_atoms_near_the_least": 5, "near_means_within_angstrom": 0.35}}, "in_the_top_angstrom_of_a_cell_of_the_bare_face": "2 Ti and 2 Si", "area_angstrom2": 148.2, "film_principal_strains": [0.031, -0.0029], "angle_as_laid_between_film_shortest_in_plane_bond_and_face_shortest_repeat_degrees": 30.8, "k_mesh": [3, 2, 1], "crystals": ["TiSi is indexed in Pnma, with a = 6.490 Å, b = 3.627 Å, c = 4.982 Å, as DFT relaxed it. It started from the Materials Project's entry mp-7092, which PET-MAD relaxed first.", "Al₃Sc is indexed in Pm-3m, with a = 4.079 Å, as DFT relaxed it. It started from the Materials Project's entry mp-2121, which PET-MAD relaxed first."], "structure_relaxed_by_PET_MAD": {"cell_angstrom": [[0.0, -9.964, 0.0], [14.871, -4.982, 0.0], [0.0, 0.0, 28.577]], "elements": ["Ti", "Ti", "Ti", "Ti", "Si", "Si", "Si", "Si", "Si", "Si", "Si", "Si", "Ti", "Ti", "Ti", "Ti", "Ti", "Ti", "Ti", "Ti", "Si", "Si", "Si", "Si", "Si", "Si", "Si", "Si", "Ti", "Ti", "Ti", "Ti", "Ti", "Ti", "Ti", "Ti", "Si", "Si", "Si", "Si", "Si", "Si", "Si", "Si", "Ti", "Ti", "Ti", "Ti", "Ti", "Ti", "Ti", "Ti", "Si", "Si", "Si", "Si", "Si", "Si", "Si", "Si", "Ti", "Ti", "Ti", "Ti", "Ti", "Ti", "Ti", "Ti", "Si", "Si", "Si", "Si", "Si", "Si", "Si", "Si", "Ti", "Ti", "Ti", "Ti", "Ti", "Ti", "Ti", "Ti", "Si", "Si", "Si", "Si", "Si", "Si", "Si", "Si", "Ti", "Ti", "Ti", "Ti", "Al", "Al", "Al", "Al", "Al", "Al", "Al", "Al", "Al", "Al", "Al", "Al", "Al", "Al", "Al", "Sc", "Sc", "Sc", "Sc", "Sc", "Al", "Al", "Al", "Al", "Al", "Al", "Al", "Al", "Al", "Al", "Al", "Al", "Al", "Al", "Al", "Sc", "Sc", "Sc", "Sc", "Sc", "Al", "Al", "Al", "Al", "Al", "Al", "Al", "Al", "Al", "Al", "Al", "Al", "Al", "Al", "Al", "Sc", "Sc", "Sc", "Sc", "Sc", "Al", "Al", "Al", "Al", "Al", "Al", "Al", "Al", "Al", "Al", "Al", "Al", "Al", "Al", "Al", "Sc", "Sc", "Sc", "Sc", "Sc"], "positions_angstrom": [[3.252, -9.427, 5.5], [3.252, -4.445, 5.5], [10.687, -9.427, 5.5], [10.687, -4.445, 5.5], [4.093, -6.93, 5.557], [4.093, -1.948, 5.557], [11.528, -6.93, 5.557], [11.528, -11.912, 5.557], [0.8, -9.221, 5.789], [0.8, -4.239, 5.789], [8.236, -9.221, 5.789], [8.236, -4.239, 5.789], [1.609, -6.839, 6.436], [1.609, -1.857, 6.436], [9.044, -6.839, 6.436], [9.044, -11.821, 6.436], [6.122, -8.086, 6.877], [6.122, -3.104, 6.877], [13.557, -8.086, 6.877], [13.557, -13.067, 6.877], [6.848, -5.654, 7.066], [6.848, -10.636, 7.066], [14.283, -5.654, 7.066], [14.283, -10.636, 7.066], [3.682, -8.139, 7.554], [3.682, -3.157, 7.554], [11.118, -8.139, 7.554], [11.118, -13.12, 7.554], [4.425, -5.592, 7.901], [4.425, -10.574, 7.901], [11.86, -5.592, 7.901], [11.86, -10.574, 7.901], [1.548, -9.319, 8.375], [1.548, -4.337, 8.375], [8.983, -9.319, 8.375], [8.983, -4.337, 8.375], [2.307, -6.729, 8.849], [2.307, -1.748, 8.849], [9.743, -6.729, 8.849], [9.743, -11.711, 8.849], [6.536, -9.242, 9.093], [6.536, -4.26, 9.093], [13.971, -9.242, 9.093], [13.971, -14.224, 9.093], [7.283, -6.833, 9.51], [7.283, -11.814, 9.51], [14.718, -6.833, 9.51], [14.718, -11.814, 9.51], [4.438, -8.089, 10.043], [4.44, -3.116, 10.039], [11.866, -8.086, 10.032], [11.866, -13.069, 10.017], [5.164, -5.667, 10.456], [5.167, -10.647, 10.435], [12.583, -5.654, 10.4], [12.591, -10.628, 10.386], [1.999, -8.211, 10.694], [2.0, -3.225, 10.693], [9.408, -8.218, 10.671], [9.405, -3.235, 10.664], [2.725, -5.62, 11.161], [2.739, -10.601, 11.164], [10.159, -5.619, 11.16], [10.175, -10.597, 11.131], [7.271, -9.342, 11.593], [7.254, -4.345, 11.545], [14.732, -9.32, 11.527], [14.713, -14.312, 11.505], [0.585, -6.798, 11.912], [0.562, -1.812, 11.896], [7.975, -6.814, 11.908], [8.014, -11.781, 11.938], [4.848, -9.221, 12.407], [4.826, -4.26, 12.432], [12.375, -9.208, 12.423], [12.331, -4.23, 12.386], [5.569, -6.803, 12.803], [5.585, -1.817, 12.72], [13.009, -6.765, 12.66], [13.032, -11.763, 12.58], [2.619, -8.096, 13.251], [2.625, -3.059, 13.244], [10.184, -8.072, 13.126], [10.128, -13.077, 13.123], [3.333, -5.616, 13.764], [3.49, -10.617, 13.762], [10.918, -5.584, 13.746], [11.002, -10.677, 13.619], [-0.03, -8.111, 13.853], [0.045, -3.061, 13.909], [7.762, -8.134, 13.942], [7.571, -3.171, 13.917], [0.748, -5.529, 13.972], [0.934, -0.516, 13.907], [8.413, -5.588, 13.91], [8.572, -10.632, 14.021], [10.416, -11.669, 15.902], [7.386, -16.742, 16.095], [4.497, -11.963, 15.729], [16.487, -21.761, 16.056], [13.544, -16.579, 15.715], [7.339, -11.684, 16.097], [4.521, -16.777, 15.778], [16.48, -16.848, 16.015], [13.549, -11.698, 15.711], [10.33, -16.78, 15.88], [8.905, -19.136, 16.131], [6.094, -14.347, 15.847], [2.915, -9.363, 15.929], [14.996, -19.269, 16.207], [12.032, -14.132, 15.718], [9.028, -14.123, 16.118], [5.758, -9.366, 15.252], [3.07, -14.345, 16.171], [14.979, -14.213, 16.286], [12.048, -19.172, 15.742], [10.537, -15.065, 18.32], [7.425, -10.055, 18.368], [4.605, -15.142, 18.363], [16.495, -15.097, 18.433], [13.422, -20.01, 18.329], [7.503, -15.071, 18.38], [4.557, -10.1, 18.188], [16.462, -20.05, 18.455], [13.413, -15.084, 18.384], [10.526, -10.046, 18.301], [8.992, -12.511, 18.374], [6.003, -17.625, 18.251], [3.074, -12.557, 18.357], [14.938, -12.491, 18.391], [11.977, -17.528, 18.24], [9.01, -17.537, 18.43], [5.996, -12.629, 18.348], [3.05, -7.607, 18.342], [14.945, -17.531, 18.386], [11.986, -12.561, 18.238], [7.518, -13.403, 20.721], [4.544, -8.421, 20.721], [16.441, -18.384, 20.721], [13.466, -13.403, 20.721], [10.492, -18.384, 20.721], [10.492, -13.403, 20.721], [7.518, -18.384, 20.721], [4.544, -13.403, 20.721], [16.441, -13.403, 20.721], [13.466, -18.384, 20.721], [9.005, -15.894, 20.721], [6.031, -10.912, 20.721], [3.057, -15.894, 20.721], [14.954, -15.894, 20.721], [11.979, -10.912, 20.721], [9.005, -10.912, 20.721], [6.031, -15.894, 20.721], [3.057, -10.912, 20.721], [14.954, -20.875, 20.721], [11.979, -15.894, 20.721], [10.492, -11.742, 23.077], [7.518, -16.724, 23.077], [4.544, -11.742, 23.077], [16.441, -21.706, 23.077], [13.466, -16.724, 23.077], [7.518, -11.742, 23.077], [4.544, -16.724, 23.077], [16.441, -16.724, 23.077], [13.466, -11.742, 23.077], [10.492, -16.724, 23.077], [9.005, -19.215, 23.077], [6.031, -14.233, 23.077], [3.057, -9.251, 23.077], [14.954, -19.215, 23.077], [11.98, -14.233, 23.077], [9.005, -14.233, 23.077], [6.031, -9.251, 23.077], [3.057, -14.233, 23.077], [14.954, -14.233, 23.077], [11.979, -19.215, 23.077]]}, "structure_relaxed_by_DFT": {"cell_angstrom": [[0.0, -9.964, 0.0], [14.871, -4.982, 0.0], [0.0, 0.0, 28.577]], "elements": ["Ti", "Ti", "Ti", "Ti", "Si", "Si", "Si", "Si", "Si", "Si", "Si", "Si", "Ti", "Ti", "Ti", "Ti", "Ti", "Ti", "Ti", "Ti", "Si", "Si", "Si", "Si", "Si", "Si", "Si", "Si", "Ti", "Ti", "Ti", "Ti", "Ti", "Ti", "Ti", "Ti", "Si", "Si", "Si", "Si", "Si", "Si", "Si", "Si", "Ti", "Ti", "Ti", "Ti", "Ti", "Ti", "Ti", "Ti", "Si", "Si", "Si", "Si", "Si", "Si", "Si", "Si", "Ti", "Ti", "Ti", "Ti", "Ti", "Ti", "Ti", "Ti", "Si", "Si", "Si", "Si", "Si", "Si", "Si", "Si", "Ti", "Ti", "Ti", "Ti", "Ti", "Ti", "Ti", "Ti", "Si", "Si", "Si", "Si", "Si", "Si", "Si", "Si", "Ti", "Ti", "Ti", "Ti", "Al", "Al", "Al", "Al", "Al", "Al", "Al", "Al", "Al", "Al", "Al", "Al", "Al", "Al", "Al", "Sc", "Sc", "Sc", "Sc", "Sc", "Al", "Al", "Al", "Al", "Al", "Al", "Al", "Al", "Al", "Al", "Al", "Al", "Al", "Al", "Al", "Sc", "Sc", "Sc", "Sc", "Sc", "Al", "Al", "Al", "Al", "Al", "Al", "Al", "Al", "Al", "Al", "Al", "Al", "Al", "Al", "Al", "Sc", "Sc", "Sc", "Sc", "Sc", "Al", "Al", "Al", "Al", "Al", "Al", "Al", "Al", "Al", "Al", "Al", "Al", "Al", "Al", "Al", "Sc", "Sc", "Sc", "Sc", "Sc"], "positions_angstrom": [[3.252, -9.427, 5.5], [3.252, -4.445, 5.5], [10.687, -9.427, 5.5], [10.687, -4.445, 5.5], [4.093, -6.93, 5.557], [4.093, -1.948, 5.557], [11.528, -6.93, 5.557], [11.528, -11.912, 5.557], [0.8, -9.221, 5.789], [0.8, -4.239, 5.789], [8.236, -9.221, 5.789], [8.236, -4.239, 5.789], [1.609, -6.839, 6.436], [1.609, -1.857, 6.436], [9.044, -6.839, 6.436], [9.044, -11.821, 6.436], [6.122, -8.086, 6.877], [6.122, -3.104, 6.877], [13.557, -8.086, 6.877], [13.557, -13.067, 6.877], [6.848, -5.654, 7.066], [6.848, -10.636, 7.066], [14.283, -5.654, 7.066], [14.283, -10.636, 7.066], [3.682, -8.139, 7.554], [3.682, -3.157, 7.554], [11.118, -8.139, 7.554], [11.118, -13.12, 7.554], [4.425, -5.592, 7.901], [4.425, -10.574, 7.901], [11.86, -5.592, 7.901], [11.86, -10.574, 7.901], [1.548, -9.319, 8.375], [1.548, -4.337, 8.375], [8.983, -9.319, 8.375], [8.983, -4.337, 8.375], [2.307, -6.729, 8.849], [2.307, -1.748, 8.849], [9.743, -6.729, 8.849], [9.743, -11.711, 8.849], [6.536, -9.242, 9.093], [6.536, -4.26, 9.093], [13.971, -9.242, 9.093], [13.971, -14.224, 9.093], [7.283, -6.833, 9.51], [7.283, -11.814, 9.51], [14.718, -6.833, 9.51], [14.718, -11.814, 9.51], [4.429, -8.097, 10.035], [4.429, -3.119, 10.021], [11.86, -8.095, 10.025], [11.857, -13.072, 10.017], [5.16, -5.674, 10.447], [5.17, -10.659, 10.435], [12.587, -5.656, 10.404], [12.594, -10.628, 10.379], [1.987, -8.213, 10.694], [1.989, -3.224, 10.696], [9.393, -8.222, 10.672], [9.385, -3.238, 10.665], [2.701, -5.625, 11.144], [2.728, -10.599, 11.151], [10.145, -5.627, 11.152], [10.161, -10.604, 11.12], [7.249, -9.349, 11.609], [7.235, -4.354, 11.556], [14.717, -9.331, 11.522], [14.702, -14.32, 11.501], [0.572, -6.812, 11.907], [0.545, -1.824, 11.888], [7.958, -6.823, 11.898], [7.996, -11.784, 11.935], [4.819, -9.226, 12.402], [4.801, -4.268, 12.415], [12.364, -9.222, 12.429], [12.334, -4.24, 12.401], [5.53, -6.813, 12.765], [5.556, -1.822, 12.721], [12.984, -6.781, 12.647], [13.015, -11.771, 12.557], [2.596, -8.097, 13.253], [2.603, -3.05, 13.248], [10.159, -8.092, 13.122], [10.113, -13.1, 13.111], [3.321, -5.636, 13.728], [3.459, -10.607, 13.736], [10.891, -5.616, 13.709], [10.986, -10.693, 13.596], [-0.063, -8.125, 13.82], [0.017, -3.084, 13.883], [7.728, -8.127, 13.919], [7.568, -3.163, 13.907], [0.731, -5.533, 13.951], [0.889, -0.516, 13.875], [8.396, -5.571, 13.877], [8.552, -10.617, 13.995], [10.412, -11.66, 15.876], [7.384, -16.715, 16.056], [4.497, -11.994, 15.655], [16.498, -21.762, 16.024], [13.573, -16.592, 15.711], [7.355, -11.69, 16.058], [4.528, -16.759, 15.74], [16.498, -16.848, 15.96], [13.543, -11.692, 15.687], [10.294, -16.774, 15.845], [8.923, -19.121, 16.083], [6.106, -14.309, 15.85], [2.884, -9.355, 15.905], [14.991, -19.272, 16.178], [12.017, -14.119, 15.656], [9.034, -14.11, 16.064], [5.763, -9.358, 15.334], [3.054, -14.352, 16.115], [14.972, -14.198, 16.235], [12.039, -19.156, 15.706], [10.53, -15.062, 18.284], [7.426, -10.049, 18.326], [4.584, -15.114, 18.339], [16.476, -15.091, 18.398], [13.423, -20.007, 18.307], [7.506, -15.052, 18.35], [4.52, -10.102, 18.181], [16.458, -20.052, 18.423], [13.428, -15.064, 18.368], [10.528, -10.04, 18.273], [8.992, -12.506, 18.341], [6.004, -17.604, 18.229], [3.058, -12.568, 18.328], [14.942, -12.506, 18.375], [11.973, -17.521, 18.222], [9.004, -17.532, 18.367], [5.984, -12.609, 18.28], [3.056, -7.601, 18.276], [14.942, -17.53, 18.316], [11.988, -12.55, 18.165], [7.514, -13.395, 20.677], [4.54, -8.413, 20.677], [16.436, -18.377, 20.677], [13.462, -13.395, 20.677], [10.488, -18.377, 20.677], [10.488, -13.395, 20.677], [7.514, -18.377, 20.677], [4.54, -13.395, 20.677], [16.436, -13.395, 20.677], [13.462, -18.377, 20.677], [9.001, -15.886, 20.677], [6.027, -10.904, 20.677], [3.053, -15.886, 20.677], [14.949, -15.886, 20.677], [11.975, -10.904, 20.677], [9.001, -10.904, 20.677], [6.027, -15.886, 20.677], [3.053, -10.904, 20.677], [14.949, -20.868, 20.677], [11.975, -15.886, 20.677], [10.488, -11.734, 23.032], [7.514, -16.716, 23.032], [4.54, -11.734, 23.032], [16.436, -21.698, 23.032], [13.462, -16.716, 23.032], [7.514, -11.734, 23.032], [4.54, -16.716, 23.032], [16.436, -16.716, 23.032], [13.462, -11.734, 23.032], [10.488, -16.716, 23.032], [9.001, -19.207, 23.032], [6.027, -14.225, 23.032], [3.053, -9.243, 23.032], [14.949, -19.207, 23.032], [11.975, -14.225, 23.032], [9.001, -14.225, 23.032], [6.027, -9.243, 23.032], [3.053, -14.225, 23.032], [14.949, -14.225, 23.032], [11.975, -19.207, 23.032]]}, "run_times": ["search of a film's placings with PET-MAD (176 atoms): 100 s on 16 vCPUs (Intel Xeon).", "r²SCAN+rVV10 relaxation of a slab, 5 runs (80 to 176 atoms): 63 to 766 s each on 16 vCPUs (AMD EPYC, Intel Xeon)."]}